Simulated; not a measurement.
{"formula": "RbMnF3", "space_group": "Pm-3m", "property": "phonon spectrum", "method": {"name": "harmonic phonons by finite displacements in r²SCAN+U", "program": "The DFT code for the forces and phonopy 4.13 for the interpolation, with our own scripts for the force constants and sums", "known_error": "In our tests of r²SCAN on magnetic insulators, mostly with a U, the highest optical frequency at Γ, without any longitudinal shift, was typically 1% from the measured one and at worst 35% (17 crystals), and the entropy, which lacks the spins' part, up to 22% too low (4)."}, "notes": ["The force constants are from frozen waves at 10 distinct wavevectors, on a superlattice that is at least 16 Å across.", "The LO–TO splitting is from Born charges and ε∞ found by perturbation theory with PBEsol+U, on the crystal as relaxed in PBEsol+U, with a U of 3.9 eV on Mn, so the longitudinal modes and the highest frequency are less sure than the rest.", "The optical frequencies at Γ are without the shift of the longitudinal modes.", "The sums over the modes are given whether or not the crystal survives to each temperature, and leave out anharmonicity, thermal expansion and the spins' part.", "An instability between the calculated wavevectors could be missed, as could a weak one to a uniform strain.", "The Debye temperature is that of a Debye spectrum with the same mean frequency, and can lie far from the usual one, which rests on the sound waves.", "The dispersion's lines are in the reciprocal axes of the conventional cell, and run from Γ up to the wave that doubles the primitive cell. A point with * is interpolated, which is least sure for the lowest branches, and can make a real mode imaginary. At ζ = 0 the longitudinal modes have their shift for that direction.", "The remaining notes are on the crystal's structure and ground state.", "In our tests on five chlorides and bromides, the gap in r²SCAN with a U was up to 1.5 eV too narrow. We have tested no fluoride, whose gap may be several eV too narrow.", "r²SCAN+U can choose the wrong magnetic order, or give one to a crystal that really has none."], "structure": {"cell": {"a": 4.244}, "sites": [["Rb", "1a", 0, 0, 0], ["Mn", "1b", 0.5, 0.5, 0.5], ["F", "3c", 0, 0.5, 0.5]], "relaxed_in": "r²SCAN+U (U = 1.7 eV on Mn)", "starting_structure": "a calculated one from the Materials Project"}, "values": {"has_imaginary_modes": false, "highest_frequency_cm-1": 487, "optical_frequencies_at_gamma_cm-1": [106, 106, 106, 146, 146, 146, 187, 187, 187, 380, 380, 380], "highest_longitudinal_frequency_at_gamma_cm-1": 460, "frequencies_at_zone_boundary_cm-1": {"X": [77, 77, 93, 93, 108, 156, 162, 162, 177, 177, 177, 308, 377, 377, 413], "M": [77, 85, 85, 90, 126, 160, 160, 165, 165, 242, 261, 261, 291, 375, 457], "R": [86, 86, 86, 92, 92, 92, 216, 216, 216, 247, 247, 247, 290, 290, 487]}, "dispersion_cm-1": {"(ζ, 0, 0)": {"ζ = 0": [0, 0, 0, 106, 106, 119, 146, 146, 146, 187, 187, 252, 380, 380, 460], "ζ = 1/8*": [26, 26, 49, 106, 106, 129, 148, 148, 148, 186, 186, 256, 379, 379, 456], "ζ = 1/4": [49, 49, 83, 103, 103, 152, 152, 152, 154, 184, 184, 271, 378, 378, 444], "ζ = 3/8*": [68, 68, 98, 98, 101, 155, 159, 159, 172, 180, 180, 294, 378, 378, 425], "ζ = 1/2": [77, 77, 93, 93, 108, 156, 162, 162, 177, 177, 177, 308, 377, 377, 413]}, "(ζ, ζ, 0)": {"ζ = 0": [0, 0, 0, 106, 106, 119, 146, 146, 146, 187, 187, 252, 380, 380, 460], "ζ = 1/8*": [36, 39, 65, 106, 115, 125, 143, 149, 155, 186, 195, 258, 369, 379, 460], "ζ = 1/4": [65, 66, 92, 106, 122, 140, 148, 156, 179, 180, 217, 268, 342, 377, 459], "ζ = 3/8*": [77, 80, 89, 104, 117, 152, 158, 163, 171, 218, 245, 269, 310, 375, 458], "ζ = 1/2": [77, 85, 85, 90, 126, 160, 160, 165, 165, 242, 261, 261, 291, 375, 457]}, "(ζ, ζ, ζ)": {"ζ = 0": [0, 0, 0, 106, 106, 119, 146, 146, 146, 187, 187, 252, 380, 380, 460], "ζ = 1/8*": [46, 46, 76, 114, 114, 123, 139, 155, 155, 194, 194, 259, 369, 369, 464], "ζ = 1/4": [75, 75, 87, 120, 120, 121, 170, 178, 178, 212, 212, 260, 341, 341, 474], "ζ = 3/8*": [87, 88, 88, 98, 103, 103, 206, 206, 209, 232, 232, 248, 309, 309, 484], "ζ = 1/2": [86, 86, 86, 92, 92, 92, 216, 216, 216, 247, 247, 247, 290, 290, 487]}}, "density_of_states": {"bin_width_cm-1": 25, "percent_of_modes": [0, 1, 4, 17, 13, 8, 9, 11, 7, 3, 5, 3, 3, 3, 5, 2, 0, 1, 5, 1]}, "mean_frequency_cm-1": 197, "mean_frequency_by_element_cm-1": {"Rb": 87, "Mn": 210, "F": 229}, "debye_temperature_of_the_mean_frequency_K": 378, "widest_gap_cm-1": 33, "branch_groups": [{"branches": 14, "range_cm-1": [0, 380], "kinetic_energy_percent": {"F": 58, "Rb": 21, "Mn": 21}}, {"branches": 1, "range_cm-1": [413, 487], "kinetic_energy_percent": {"F": 91}}], "zero_point_energy_meV_per_atom": 36.6, "vibrational_free_energy_meV_per_atom": {"50 K": 36, "100 K": 33, "200 K": 15, "298 K": -12, "600 K": -139, "1000 K": -366}, "vibrational_entropy_J_per_K_mol_atoms": {"50 K": 3.1, "100 K": 10.3, "200 K": 22.6, "298 K": 31.3, "600 K": 47.9, "1000 K": 60.4}, "isochoric_heat_capacity_J_per_K_mol_atoms": {"50 K": 6.7, "100 K": 14.3, "200 K": 20.7, "298 K": 22.8, "600 K": 24.4, "1000 K": 24.7}, "isochoric_specific_heat_at_298_K_J_per_g_K": 0.576, "mean_on_site_force_constant_N_per_m": {"Rb": 42, "Mn": 167, "F": 73}, "rms_displacement_along_one_axis_at_298_K_Å": {"Rb": 0.117, "Mn": 0.081, "F": 0.125}, "rms_displacement_along_one_axis_at_0_K_Å": {"Rb": 0.049, "Mn": 0.042, "F": 0.07}}, "measured": ["The measured highest infrared-active phonon that isn't an LO mode is 379 cm⁻¹, at room temperature, by infrared reflectivity, on a single crystal (Dubrovin et al., arXiv:2110.13026, 2021).", "A measured frequency includes anharmonicity, which a harmonic one leaves out, and a mode that the measurement doesn't see can lie higher.", "Measured: Debye temperature 375 K (300 K, from elastic constants).", "Measured: Debye temperature 376.6 K (perovskite (cubic), 295 K, from elastic constants, from room-temperature elastic constants, Hill average).", "Measured: highest zone-centre phonon 379.3 cm⁻¹ (single crystal, infrared reflectivity at room temperature)."], "ground_state": {"method": "r²SCAN+U", "program": "dft", "energy_above_hull_meV_per_atom": 0, "magnetic_order": "antiferromagnetic"}, "notes_on_the_results": {"notes": ["The zone's boundary is listed only where a wave doubles the cell. The softest mode there has 99% of its kinetic energy on Rb, and moves the atoms mostly across the wavevector. Rb moves furthest.", "The forces are those of its calculated antiferromagnetic order at 0 K."]}, "run_times": {"this_property": ["r²SCAN+U single point, 6 runs (10 atoms, 4×4×4 k-mesh, spin-polarised): 6 to 22 s each on 4 vCPUs (AMD EPYC), summing to 83 s.", "r²SCAN+U single point, 19 runs (spin-polarised): from 8 s (20 atoms, 32 k-points) to 24 s (40 atoms, 16 k-points) on 16 vCPUs (AMD EPYC), summing to 6.0 min.", "PBEsol+U single point, 2 runs (10 atoms, spin-polarised): 6 s (4×4×4 k-mesh) and 8 s (7×7×7 k-mesh) on 4 vCPUs (AMD EPYC).", "PBEsol+U relaxation (10 atoms, 4×4×4 k-mesh, spin-polarised, 5 steps): 10 s on 4 vCPUs (AMD EPYC).", "PBEsol+U single point with band energies, 2 runs (10 atoms, 7×7×7 k-mesh, spin-polarised): 9 s (bands at 12 k-points) and 11 s (bands at 33 k-points) on 4 vCPUs (AMD EPYC).", "PBEsol+U DFPT permittivity and Born charges with their ground state (10 atoms, 4×4×4 k-mesh, spin-polarised): 33 s on 4 vCPUs (AMD EPYC).", "phonopy, phonon spectrum and thermal properties from given force constants (5 atoms): 2 s on 4 vCPUs (AMD EPYC).", "phonopy, phonon density of states from given force constants (5 atoms): 3 s on 4 vCPUs (AMD EPYC).", "phonopy, phonon dispersion from given force constants (5 atoms): 2 s on 4 vCPUs (AMD EPYC).", "Together these used 1.8 vCPU-hours."]}}